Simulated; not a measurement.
{"formula": "Sr4S3", "space_group": "R-3m", "property": "one free layer's structure and bands, and the energy to peel it off the crystal", "method": {"name": "r²SCAN+rVV10", "program": "dft", "known_error": "In our tests its exfoliation energies lay within the wide scatter of measurements for three crystals and 35% under the one measurement for a fourth, and of gapless layers only graphene has been compared, whose work function it put 0.3 eV too low."}, "notes": ["The layer's values leave out spin–orbit coupling.", "The layer was relaxed with about 14 Å of vacuum between its images, keeping its symmetry, and wasn't tested for distortions or unstable vibrations. Its cell is converged to about 0.3% by its stress, with any steps made between relaxations in fixed cells.", "The space group and the ground state are the bulk crystal's, as are the sizes of the errors in the later notes, though their warnings about the method hold for the layer too."], "caution": "Some of these results are doubtful; see the notes after them.", "structure": {"free_layer": {"layer_group_in_its_standard_setting": "p-3m1", "cell": {"a": 4.215, "b": 4.215, "gamma": 120.0}, "columns": ["element", "x", "y", "height_Å"], "atoms": [["Sr", 0.0, 0.0, -5.279], ["Sr", 0.6667, 0.3333, -1.736], ["Sr", 0.3333, 0.6667, 1.736], ["Sr", 0.0, 0.0, 5.279], ["S", 0.3333, 0.6667, -3.511], ["S", 0.0, 0.0, 0.0], ["S", 0.6667, 0.3333, 3.511]], "relaxed_in": "r²SCAN+rVV10"}, "bulk_crystal": {"cell": {"a": 4.244, "c": 42.018}, "sites": [["Sr", "6c", 0, 0, 0.1243], ["Sr", "6c", 0, 0, 0.3745], ["S", "3a", 0, 0, 0], ["S", "6c", 0, 0, 0.2503]], "relaxed_in": "r²SCAN+rVV10", "starting_structure": "a guess, made by putting other elements into a known structure and scaling its cell"}}, "values": {"exfoliation_energy_meV_per_Å2": 74.2, "exfoliation_energy_meV_per_atom": 165, "layer_band_gap_eV": 0.0, "layer_states_at_fermi_level_per_eV_per_atom": 0.5, "layer_work_function_eV": 3.62, "layer_magnetic_order": "none", "layer_thickness_between_outermost_nuclei_Å": 10.56, "layer_strain_when_freed_percent": -0.7, "layer_spacing_in_the_crystal_Å": 14.01, "shortest_contact_between_layers_Å": 4.32}, "ground_state": {"method": "r²SCAN+rVV10", "program": "dft", "energy_above_hull_meV_per_atom": 44, "magnetic_order": "none"}, "notes_on_the_results": {"notes": ["Those differ slightly, which adds to the error of any difference between the runs, and can by itself fail a check.", "The shortest contact between the crystal's layers is Sr–Sr, which may be partly a chemical bond, unlike those in the van der Waals crystals of our tests."]}, "run_times": {"this_property": ["r²SCAN+rVV10 single point, 5 runs (7 atoms, 845 k-points): 11 to 15 s each on 16 vCPUs (AMD EPYC), summing to 63 s.", "r²SCAN+rVV10 single point, 2 runs (7 atoms, 169 k-points, cell with vacuum): 16 to 17 s each on 4 vCPUs (AMD EPYC).", "r²SCAN+rVV10 relaxation in a fixed cell, 3 runs (7 atoms, 169 k-points, cell with vacuum): from 21 s (3 steps) to 33 s (5 steps) on 16 vCPUs (AMD EPYC), summing to 80 s.", "r²SCAN+rVV10 single point with band energies (7 atoms, 169 k-points, bands at 100 k-points, cell with vacuum): 13 s on 16 vCPUs (AMD EPYC).", "Together these used 44 vCPU-minutes."]}}